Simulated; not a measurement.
{"formula": "La5Bi3", "space_group": "P6_3/mcm", "property": "plasma frequency and Fermi velocity", "method": {"name": "r²SCAN+rVV10", "program": "The DFT code and BoltzTraP2 26.3.1", "known_error": "In our tests on 28 metals, its plasma frequencies missed the measured ones by 13% in the median and were mostly too high, most of all in the magnets Fe and FeSn, at 1.7 and 2.6 times the measured."}, "notes": ["BoltzTraP2 interpolated the bands from 264 irreducible k-points. The sums over the Fermi surface are at 300 K, without spin–orbit coupling. The plasma frequency is Drude's, unscreened. All electrons are taken to have one mean free path λ, which isn't calculated. Correlations that make electrons heavier are left out.", "These are the figures of the magnetic order that is given, and can change much with that order."], "caution": "The crystal's structure or ground state is in some doubt; see the notes after the results.", "values": {"plasma_frequency_eV": 2.25, "rms_fermi_velocity_1e5_m_per_s": 3.08, "resistivity_times_mean_free_path_1e-16_ohm_m2": 34.6, "lowest_plasma_frequency_eV": 1.73, "highest_plasma_frequency_eV": 3.05, "resistivity_times_mean_free_path_along_best_axis_1e-16_ohm_m2": 20.4, "resistivity_times_mean_free_path_along_worst_axis_1e-16_ohm_m2": 53.2, "spin_polarisation_of_current_percent": 41}, "structure": {"cell": {"a": 9.688, "c": 6.7}, "sites": [["La", "4d", "1/3", "2/3", 0], ["La", "6g", 0.2522, 0, 0.25], ["Bi", "6g", 0.6156, 0, 0.25]], "relaxed_in": "r²SCAN+rVV10", "starting_structure": "a calculated one from the Materials Project"}, "ground_state": {"method": "r²SCAN+rVV10", "program": "dft", "energy_above_hull_meV_per_atom": 12, "magnetic_order": "ferromagnetic", "kind_of_order_is_decided_in_this_method": false}, "notes_on_the_results": {"notes": ["The plasma frequency is 1.73 eV in the ab plane and 3.05 along c, with a root mean square of 2.25.", "The resistivity times λ is 53.2 × 10⁻¹⁶ Ω m² in the ab plane and 20.4 along c, with a harmonic mean of 34.6.", "The mean plasma frequency is 1.89 eV for the majority spin and 1.23 eV for the minority spin, which add in squares. In these sums the two spins have 0.27 and 0.43 states per eV and atom, with root-mean-square velocities of 4.17 and 2.13 × 10⁵ m/s. With one relaxation time, the current's spin polarisation is 41%, in favour of the majority spin.", "The remaining notes are on the crystal's structure and ground state.", "Learned potentials relaxed some other structures of this formula and put them higher, and DFT didn't calculate them, so one may still be lower.", "The magnetic order is undecided, since the lowest states are too close to rank with confidence. DFT often gives a metal weak moments that the real one lacks, so this one's may not be real."]}, "run_times": {"this_property": ["r²SCAN+rVV10 single point with band energies, 7 runs (16 atoms, 288 k-points, spin-polarised): from 47 s (bands at 20 k-points) to 4.3 min (bands at 320 k-points) on 16 vCPUs, summing to 15 min.", "BoltzTraP2, band interpolation and Boltzmann transport, 4 runs (16 atoms): from 4 s (19 bands, 20 irreducible k-points) to 6 s (20 bands, 264 irreducible k-points) on 4 vCPUs, summing to 19 s.", "Together these used 4.0 vCPU-hours."]}}